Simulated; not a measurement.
{"series": "on several surfaces: SiHCl₃ dissociates at its bond to Cl", "what_changes": "the surface", "about": "These values are gathered from the members' own records, and the series may have further members that aren't given here. A pair of members is compared in the methods that have both. The methods disagree on it if two put it in opposite orders, each by more than any stated margin, and it's otherwise too close to tell if one is within that margin. Signs are counted likewise. A percentage is null where the mean size is within the margin. Agreement between methods doesn't show that they're right.", "quantities": [{"quantity": "the barrier from the lowest earlier minimum on the surface to the saddle, in eV", "methods_and_checks": ["Plane-wave PAW DFT on slabs in VASP 6.6.1, with no zero-point terms. A learned potential proposed the structures, r²SCAN+rVV10 converged them, and any other method is a single point on those. This sort of step missed our check against measurements. Against 2 measured activation energies of water's and methanol's sticking on Si(001), with zero-point terms added, r²SCAN+rVV10 was off by 0.45 eV on average (123% of their mean size), and too low in each. On the same structures the error was 0.27 eV (74%) in HSE06-D3(BJ), 0.33 eV (92%) in rev-vdW-DF2, 0.15 eV (40%) in RPBE. An apparent activation energy of sticking is only a rough measure of the saddle's energy from the gas. No precursor was checked. These checks, and any counts of repeated searches, are from calculations in our DFT code, another code. On our DFT code's structures for 81 cases, VASP's barriers and energies differed from that code's by a mean 0.016 eV in r²SCAN+rVV10 (1.4% of their mean size), by 0.009 eV or less in HSE06-D3(BJ) and RPBE (under 1%), and by 0.031 eV in rev-vdW-DF2 (3%). In the 38 quickest of 64 cases that were repeated whole, r²SCAN+rVV10's values differed by a median 0.013 eV (1%). But three of those searches ended with another path or site, and had values up to fourfold, or 1.5 eV, apart. RPBE has no dispersion term, so can put a state that dispersion binds, as it does a large adsorbed molecule, far too high. The methods' agreement is therefore also counted without it."], "members": [{"member": "bare Si(100), with buckled dimers (p(2×2))", "r²SCAN+rVV10": 0.14, "HSE06-D3(BJ)": 0.1, "rev-vdW-DF2": 0.15, "RPBE": 0.25}, {"member": "bare α-Al₂O₃(0001)", "note": "Its own record lists a doubt.", "r²SCAN+rVV10": 0.86, "HSE06-D3(BJ)": 0.84, "rev-vdW-DF2": 0.76, "RPBE": 0.84}], "agreement": {"margin": 0.03, "all methods but RPBE": {"on_each_member's_sign": {"agree": 2, "disagree": 0}, "on_each_pair's_order": {"agree": 1, "disagree": 0}}, "all methods": {"on_each_member's_sign": {"agree": 2, "disagree": 0}, "on_each_pair's_order": {"agree": 1, "disagree": 0}}, "HSE06-D3(BJ) against r²SCAN+rVV10": {"on_each_member's_sign": {"agree": 2, "disagree": 0}, "on_each_pair's_order": {"agree": 1, "disagree": 0}, "mean_difference": -0.03, "mean_absolute_difference_as_percent_of_the_mean_size": 6.0, "mean_absolute_difference_in_changes_between_members_as_percent_of_their_mean_size": 2.8}, "rev-vdW-DF2 against r²SCAN+rVV10": {"on_each_member's_sign": {"agree": 2, "disagree": 0}, "on_each_pair's_order": {"agree": 1, "disagree": 0}, "mean_difference": -0.045, "mean_absolute_difference_as_percent_of_the_mean_size": 11.0, "mean_absolute_difference_in_changes_between_members_as_percent_of_their_mean_size": 15.3}, "RPBE against r²SCAN+rVV10": {"on_each_member's_sign": {"agree": 2, "disagree": 0}, "on_each_pair's_order": {"agree": 1, "disagree": 0}, "mean_difference": 0.045, "mean_absolute_difference_as_percent_of_the_mean_size": 13.0, "mean_absolute_difference_in_changes_between_members_as_percent_of_their_mean_size": 18.1}}}, {"quantity": "the largest rise on the whole way from the reactants to the products, any desorption included, in eV", "methods_and_checks": ["Plane-wave PAW DFT on slabs in VASP 6.6.1, with no zero-point terms. A learned potential proposed the structures, r²SCAN+rVV10 converged them, and any other method is a single point on those. This sort of step missed our check against measurements. Against 2 measured activation energies of water's and methanol's sticking on Si(001), with zero-point terms added, r²SCAN+rVV10 was off by 0.45 eV on average (123% of their mean size), and too low in each. On the same structures the error was 0.27 eV (74%) in HSE06-D3(BJ), 0.33 eV (92%) in rev-vdW-DF2, 0.15 eV (40%) in RPBE. An apparent activation energy of sticking is only a rough measure of the saddle's energy from the gas. No precursor was checked. These checks, and any counts of repeated searches, are from calculations in our DFT code, another code. On our DFT code's structures for 81 cases, VASP's barriers and energies differed from that code's by a mean 0.016 eV in r²SCAN+rVV10 (1.4% of their mean size), by 0.009 eV or less in HSE06-D3(BJ) and RPBE (under 1%), and by 0.031 eV in rev-vdW-DF2 (3%). In the 38 quickest of 64 cases that were repeated whole, r²SCAN+rVV10's values differed by a median 0.013 eV (1%). But three of those searches ended with another path or site, and had values up to fourfold, or 1.5 eV, apart. RPBE has no dispersion term, so can put a state that dispersion binds, as it does a large adsorbed molecule, far too high. The methods' agreement is therefore also counted without it."], "members": [{"member": "bare Si(100), with buckled dimers (p(2×2))", "r²SCAN+rVV10": 0.14, "HSE06-D3(BJ)": 0.1, "rev-vdW-DF2": 0.15, "RPBE": 0.39}, {"member": "bare α-Al₂O₃(0001)", "note": "Its own record lists a doubt.", "r²SCAN+rVV10": 0.86, "HSE06-D3(BJ)": 0.84, "rev-vdW-DF2": 0.76, "RPBE": 0.84}], "agreement": {"margin": 0.03, "all methods but RPBE": {"on_each_member's_sign": {"agree": 2, "disagree": 0}, "on_each_pair's_order": {"agree": 1, "disagree": 0}}, "all methods": {"on_each_member's_sign": {"agree": 2, "disagree": 0}, "on_each_pair's_order": {"agree": 1, "disagree": 0}}, "HSE06-D3(BJ) against r²SCAN+rVV10": {"on_each_member's_sign": {"agree": 2, "disagree": 0}, "on_each_pair's_order": {"agree": 1, "disagree": 0}, "mean_difference": -0.03, "mean_absolute_difference_as_percent_of_the_mean_size": 6.0, "mean_absolute_difference_in_changes_between_members_as_percent_of_their_mean_size": 2.8}, "rev-vdW-DF2 against r²SCAN+rVV10": {"on_each_member's_sign": {"agree": 2, "disagree": 0}, "on_each_pair's_order": {"agree": 1, "disagree": 0}, "mean_difference": -0.045, "mean_absolute_difference_as_percent_of_the_mean_size": 11.0, "mean_absolute_difference_in_changes_between_members_as_percent_of_their_mean_size": 15.3}, "RPBE against r²SCAN+rVV10": {"on_each_member's_sign": {"agree": 2, "disagree": 0}, "on_each_pair's_order": {"agree": 1, "disagree": 0}, "mean_difference": 0.115, "mean_absolute_difference_as_percent_of_the_mean_size": 27.0, "mean_absolute_difference_in_changes_between_members_as_percent_of_their_mean_size": 37.5}}}, {"quantity": "the saddle's energy from the gas, in eV", "methods_and_checks": ["Plane-wave PAW DFT on slabs in VASP 6.6.1, with no zero-point terms. A learned potential proposed the structures, r²SCAN+rVV10 converged them, and any other method is a single point on those. This sort of step missed our check against measurements. Against 2 measured activation energies of water's and methanol's sticking on Si(001), with zero-point terms added, r²SCAN+rVV10 was off by 0.45 eV on average (123% of their mean size), and too low in each. On the same structures the error was 0.27 eV (74%) in HSE06-D3(BJ), 0.33 eV (92%) in rev-vdW-DF2, 0.15 eV (40%) in RPBE. An apparent activation energy of sticking is only a rough measure of the saddle's energy from the gas. No precursor was checked. These checks, and any counts of repeated searches, are from calculations in our DFT code, another code. On our DFT code's structures for 81 cases, VASP's barriers and energies differed from that code's by a mean 0.016 eV in r²SCAN+rVV10 (1.4% of their mean size), by 0.009 eV or less in HSE06-D3(BJ) and RPBE (under 1%), and by 0.031 eV in rev-vdW-DF2 (3%). In the 38 quickest of 64 cases that were repeated whole, r²SCAN+rVV10's values differed by a median 0.013 eV (1%). But three of those searches ended with another path or site, and had values up to fourfold, or 1.5 eV, apart. RPBE has no dispersion term, so can put a state that dispersion binds, as it does a large adsorbed molecule, far too high. The methods' agreement is therefore also counted without it."], "members": [{"member": "bare Si(100), with buckled dimers (p(2×2))", "r²SCAN+rVV10": -0.27, "HSE06-D3(BJ)": -0.44, "rev-vdW-DF2": -0.29, "RPBE": 0.39}, {"member": "bare α-Al₂O₃(0001)", "note": "Its own record lists a doubt.", "r²SCAN+rVV10": -0.52, "HSE06-D3(BJ)": -0.7, "rev-vdW-DF2": -0.51, "RPBE": 0.57}], "agreement": {"margin": 0.03, "all methods but RPBE": {"on_each_member's_sign": {"agree": 2, "disagree": 0}, "on_each_pair's_order": {"agree": 1, "disagree": 0}}, "all methods": {"on_each_member's_sign": {"agree": 0, "disagree": 2}, "on_each_pair's_order": {"agree": 0, "disagree": 1}}, "HSE06-D3(BJ) against r²SCAN+rVV10": {"on_each_member's_sign": {"agree": 2, "disagree": 0}, "on_each_pair's_order": {"agree": 1, "disagree": 0}, "mean_difference": -0.175, "mean_absolute_difference_as_percent_of_the_mean_size": 44.3, "mean_absolute_difference_in_changes_between_members_as_percent_of_their_mean_size": 4.0}, "rev-vdW-DF2 against r²SCAN+rVV10": {"on_each_member's_sign": {"agree": 2, "disagree": 0}, "on_each_pair's_order": {"agree": 1, "disagree": 0}, "mean_difference": -0.005, "mean_absolute_difference_as_percent_of_the_mean_size": 3.8, "mean_absolute_difference_in_changes_between_members_as_percent_of_their_mean_size": 12.0}, "RPBE against r²SCAN+rVV10": {"on_each_member's_sign": {"agree": 0, "disagree": 2}, "on_each_pair's_order": {"agree": 0, "disagree": 1}, "mean_difference": 0.875, "mean_absolute_difference_as_percent_of_the_mean_size": 221.5, "mean_absolute_difference_in_changes_between_members_as_percent_of_their_mean_size": 172.0}}}, {"quantity": "the adsorption energy, in eV", "methods_and_checks": ["Plane-wave PAW DFT on slabs in VASP 6.6.1, with no zero-point terms. A learned potential proposed the structures, r²SCAN+rVV10 converged them, and any other method is a single point on those. This sort of step missed our check against measurements. Against 2 measured activation energies of water's and methanol's sticking on Si(001), with zero-point terms added, r²SCAN+rVV10 was off by 0.45 eV on average (123% of their mean size), and too low in each. On the same structures the error was 0.27 eV (74%) in HSE06-D3(BJ), 0.33 eV (92%) in rev-vdW-DF2, 0.15 eV (40%) in RPBE. An apparent activation energy of sticking is only a rough measure of the saddle's energy from the gas. No precursor was checked. These checks, and any counts of repeated searches, are from calculations in our DFT code, another code. On our DFT code's structures for 81 cases, VASP's barriers and energies differed from that code's by a mean 0.016 eV in r²SCAN+rVV10 (1.4% of their mean size), by 0.009 eV or less in HSE06-D3(BJ) and RPBE (under 1%), and by 0.031 eV in rev-vdW-DF2 (3%). In the 38 quickest of 64 cases that were repeated whole, r²SCAN+rVV10's values differed by a median 0.013 eV (1%). But three of those searches ended with another path or site, and had values up to fourfold, or 1.5 eV, apart. RPBE has no dispersion term, so can put a state that dispersion binds, as it does a large adsorbed molecule, far too high. The methods' agreement is therefore also counted without it."], "members": [{"member": "bare Si(100), with buckled dimers (p(2×2))", "r²SCAN+rVV10": -0.41, "HSE06-D3(BJ)": -0.54, "rev-vdW-DF2": -0.44, "RPBE": 0.14}, {"member": "bare α-Al₂O₃(0001)", "note": "Its own record lists a doubt. In its adsorbed state a bond of the surface's own has already changed.", "r²SCAN+rVV10": -1.38, "HSE06-D3(BJ)": -1.54, "rev-vdW-DF2": -1.27, "RPBE": -0.27}], "agreement": {"margin": 0.03, "all methods but RPBE": {"on_each_member's_sign": {"agree": 2, "disagree": 0}, "on_each_pair's_order": {"agree": 1, "disagree": 0}}, "all methods": {"on_each_member's_sign": {"agree": 1, "disagree": 1}, "on_each_pair's_order": {"agree": 1, "disagree": 0}}, "HSE06-D3(BJ) against r²SCAN+rVV10": {"on_each_member's_sign": {"agree": 2, "disagree": 0}, "on_each_pair's_order": {"agree": 1, "disagree": 0}, "mean_difference": -0.145, "mean_absolute_difference_as_percent_of_the_mean_size": 16.2, "mean_absolute_difference_in_changes_between_members_as_percent_of_their_mean_size": 3.1}, "rev-vdW-DF2 against r²SCAN+rVV10": {"on_each_member's_sign": {"agree": 2, "disagree": 0}, "on_each_pair's_order": {"agree": 1, "disagree": 0}, "mean_difference": 0.04, "mean_absolute_difference_as_percent_of_the_mean_size": 7.8, "mean_absolute_difference_in_changes_between_members_as_percent_of_their_mean_size": 14.4}, "RPBE against r²SCAN+rVV10": {"on_each_member's_sign": {"agree": 1, "disagree": 1}, "on_each_pair's_order": {"agree": 1, "disagree": 0}, "mean_difference": 0.83, "mean_absolute_difference_as_percent_of_the_mean_size": 92.7, "mean_absolute_difference_in_changes_between_members_as_percent_of_their_mean_size": 57.7}}}, {"quantity": "the reaction energy, in eV", "methods_and_checks": ["Plane-wave PAW DFT on slabs in VASP 6.6.1, with no zero-point terms. A learned potential proposed the structures, r²SCAN+rVV10 converged them, and any other method is a single point on those. This sort of step missed our check against measurements. Against 2 measured activation energies of water's and methanol's sticking on Si(001), with zero-point terms added, r²SCAN+rVV10 was off by 0.45 eV on average (123% of their mean size), and too low in each. On the same structures the error was 0.27 eV (74%) in HSE06-D3(BJ), 0.33 eV (92%) in rev-vdW-DF2, 0.15 eV (40%) in RPBE. An apparent activation energy of sticking is only a rough measure of the saddle's energy from the gas. No precursor was checked. These checks, and any counts of repeated searches, are from calculations in our DFT code, another code. On our DFT code's structures for 81 cases, VASP's barriers and energies differed from that code's by a mean 0.016 eV in r²SCAN+rVV10 (1.4% of their mean size), by 0.009 eV or less in HSE06-D3(BJ) and RPBE (under 1%), and by 0.031 eV in rev-vdW-DF2 (3%). In the 38 quickest of 64 cases that were repeated whole, r²SCAN+rVV10's values differed by a median 0.013 eV (1%). But three of those searches ended with another path or site, and had values up to fourfold, or 1.5 eV, apart. RPBE has no dispersion term, so can put a state that dispersion binds, as it does a large adsorbed molecule, far too high. The methods' agreement is therefore also counted without it."], "members": [{"member": "bare Si(100), with buckled dimers (p(2×2))", "r²SCAN+rVV10": -2.48, "HSE06-D3(BJ)": -2.67, "rev-vdW-DF2": -2.35, "RPBE": -1.53}, {"member": "bare α-Al₂O₃(0001)", "note": "Its own record lists a doubt.", "r²SCAN+rVV10": -2.81, "HSE06-D3(BJ)": -2.97, "rev-vdW-DF2": -2.7, "RPBE": -1.45}], "agreement": {"margin": 0.03, "all methods but RPBE": {"on_each_member's_sign": {"agree": 2, "disagree": 0}, "on_each_pair's_order": {"agree": 1, "disagree": 0}}, "all methods": {"on_each_member's_sign": {"agree": 2, "disagree": 0}, "on_each_pair's_order": {"agree": 0, "disagree": 1}}, "HSE06-D3(BJ) against r²SCAN+rVV10": {"on_each_member's_sign": {"agree": 2, "disagree": 0}, "on_each_pair's_order": {"agree": 1, "disagree": 0}, "mean_difference": -0.175, "mean_absolute_difference_as_percent_of_the_mean_size": 6.6, "mean_absolute_difference_in_changes_between_members_as_percent_of_their_mean_size": 9.1}, "rev-vdW-DF2 against r²SCAN+rVV10": {"on_each_member's_sign": {"agree": 2, "disagree": 0}, "on_each_pair's_order": {"agree": 1, "disagree": 0}, "mean_difference": 0.12, "mean_absolute_difference_as_percent_of_the_mean_size": 4.5, "mean_absolute_difference_in_changes_between_members_as_percent_of_their_mean_size": 6.1}, "RPBE against r²SCAN+rVV10": {"on_each_member's_sign": {"agree": 2, "disagree": 0}, "on_each_pair's_order": {"agree": 0, "disagree": 1}, "mean_difference": 1.16, "mean_absolute_difference_as_percent_of_the_mean_size": 43.7, "mean_absolute_difference_in_changes_between_members_as_percent_of_their_mean_size": 124.2}}}]}